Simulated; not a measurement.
{"formula": "AuSn2As3", "space_group": "Cc", "property": "plasma frequency and Fermi velocity", "method": {"name": "r²SCAN+rVV10", "program": "The DFT code and BoltzTraP2 26.3.1", "known_error": "In our tests on 28 metals, its plasma frequencies missed the measured ones by 13% in the median and were mostly too high, most of all in the magnets Fe and FeSn, at 1.7 and 2.6 times the measured."}, "notes": ["BoltzTraP2 interpolated the bands from 1459 irreducible k-points. The sums over the Fermi surface are at 300 K, without spin–orbit coupling. The plasma frequency is Drude's, unscreened. All electrons are taken to have one mean free path λ, which isn't calculated. Correlations that make electrons heavier are left out."], "caution": "Some of these results are doubtful; see the notes after them.", "structure": {"cell": {"a": 7.327, "b": 12.757, "c": 7.386, "beta": 109.32}, "sites": [["Au", "4a", 0, 0.0886, 0], ["Sn", "4a", 0.0102, 0.248, 0.5214], ["Sn", "4a", 0.0296, 0.4201, 0.021], ["As", "4a", 0.3713, 0.0828, 0.1395], ["As", "4a", 0.3955, 0.2514, 0.6383], ["As", "4a", 0.4061, 0.4266, 0.1454]], "relaxed_in": "r²SCAN+rVV10", "starting_structure": "a calculated one from the Alexandria database"}, "values": {"plasma_frequency_eV": 1.32, "rms_fermi_velocity_1e5_m_per_s": 4.79, "resistivity_times_mean_free_path_1e-16_ohm_m2": 142, "lowest_plasma_frequency_eV": 0.95, "highest_plasma_frequency_eV": 1.72, "resistivity_times_mean_free_path_along_best_axis_1e-16_ohm_m2": 85.8, "resistivity_times_mean_free_path_along_worst_axis_1e-16_ohm_m2": 255}, "ground_state": {"method": "r²SCAN+rVV10", "program": "dft", "energy_above_hull_meV_per_atom": 58, "magnetic_order": "none"}, "notes_on_the_results": {"notes": ["The plasma frequency is 1.72 eV at 5° from the normal to the ab plane, 1.17 at 5° from a and 0.95 along b, with a root mean square of 1.32. On their own k-mesh, these sums have 0.079 states per eV and atom at the Fermi level.", "The resistivity times λ is 85.8 × 10⁻¹⁶ Ω m² at 5° from the normal to the ab plane, 182 at 5° from a and 255 along b, with a harmonic mean of 142.", "In this method it has few carriers, whose number rests on a slight overlap of the bands, so these figures are only rough."]}, "run_times": {"this_property": ["r²SCAN+rVV10 single point with band energies, 7 runs (12 atoms, 135 k-points): from 25 s (bands at 88 k-points) to 3.4 min (bands at 1,459 k-points) on 16 vCPUs (AMD EPYC), summing to 8.3 min.", "BoltzTraP2, band interpolation and Boltzmann transport, 4 runs (12 atoms, 4 bands): from 4 s (88 irreducible k-points) to 8 s (1,459 irreducible k-points) on 4 vCPUs (AMD EPYC), summing to 21 s.", "Together these used 2.2 vCPU-hours."]}}